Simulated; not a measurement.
{"formula": "TlSbH2Cl8", "space_group": "P-1", "property": "band gap", "method": {"name": "HSE06, without phonons or spin–orbit coupling, but for the values that name the coupling", "program": "dft", "known_error": "In our tests on 31 oxides and halides of Zn, Cd, Ga, In, Ge, Sn or Sb, HSE06's gap was nearly always narrower than the measured one, by 0.55 eV on average."}, "notes": ["The change that spin–orbit coupling makes to the gap is from HSE06 made self-consistent with it.", "In our tests on five halides of Tl or Pb, HSE06's gap with the coupling was 0.4 to 1.0 eV narrower than the measured one.", "Coordinates of k are in the reciprocal axes of the conventional cell."], "caution": "The crystal's structure or ground state is in some doubt; see the notes after the results.", "structure": {"cell": {"a": 6.207, "b": 6.126, "c": 8.797, "alpha": 80.16, "beta": 75.56, "gamma": 77.74}, "sites": [["Tl", "1a", 0, 0, 0], ["Sb", "1b", 0, 0, 0.5], ["H", "2i", 0.2849, 0.543, 0.7348], ["Cl", "2i", 0.2442, 0.0939, 0.6406], ["Cl", "2i", 0.2385, 0.643, 0.4747], ["Cl", "2i", 0.2206, 0.1541, 0.2552], ["Cl", "2i", 0.3009, 0.4908, 0.8818]], "relaxed_in": "r²SCAN+rVV10", "starting_structure": "a calculated one from the Alexandria database"}, "values": {"band_gap_eV": 3.18, "gap_type": "indirect", "valence_top_at": "zone-boundary point k = (0, 0.5, 0.5)", "conduction_bottom_at": "zone-boundary point k = (0.5, 0.5, 0.5)", "least_direct_gap_eV": 3.22, "least_direct_gap_at": "zone-boundary point k = (0, 0, 0.5)", "band_gap_with_spin_orbit_eV": 3.18, "least_direct_gap_with_spin_orbit_eV": 3.22}, "ground_state": {"method": "r²SCAN+rVV10", "program": "dft", "energy_above_hull_meV_per_atom": 33, "band_gap_eV": 2.44, "band_gap_with_spin_orbit_eV": 2.44, "magnetic_order": "none"}, "notes_on_the_results": {"notes": ["The remaining notes are on the crystal's structure and ground state.", "The crystal's relaxation moved far from the starting structure."]}, "run_times": {"this_property": ["HSE06 single point with band energies, 2 runs (12 atoms): 8 s (18 k-points, bands at 3 k-points) and 10 s (32 k-points, bands at 5 k-points) on 16 vCPUs (AMD EPYC).", "HSE06+SOC single point with band energies (12 atoms, 18 k-points, bands at 3 k-points): 46 s on 16 vCPUs (AMD EPYC).", "Together these used 17 vCPU-minutes."]}}